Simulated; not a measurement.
{"formula": "RbAmO2(CO3)", "space_group": "P6_3/mmc", "property": "phonon spectrum", "method": {"name": "harmonic phonons by finite displacements in r²SCAN", "program": "The DFT code for the forces and phonopy 4.13 for the interpolation, with our own scripts for the force constants and sums"}, "notes": ["The force constants are from frozen waves at 6 distinct wavevectors, on a superlattice that is at least 10 Å across.", "Its magnetic state has less symmetry than its space group, as has any distortion that comes with it, which can split modes, and where it makes two kinds of one named point, the softer is listed.", "The zone's boundary is listed only where a wave doubles the cell.", "The dispersion's lines are in the reciprocal axes of the conventional cell, and run from Γ up to the wave that doubles the primitive cell. A point with * is interpolated, which is least sure for the lowest branches, and can make a real mode imaginary. The moments make some equivalent directions unlike. Each line is only one of those, and its indices don't say which. Without the LO–TO splitting, its longitudinal modes may be too low at ζ = 0, and any interpolated point is less sure.", "A negative frequency is an imaginary one.", "The vibrations are calculated without spin–orbit coupling, which can shift them with such heavy atoms.", "We haven't tested the vibrations of any compound of Np, Pu, Am or Cm against measurement.", "The remaining notes are on the crystal's structure and ground state.", "Nearly all the compounds of Am from which the hull is built are copies of like elements' compounds, so a missing competing phase is likelier than usual.", "A partly filled 5f shell has several states in r²SCAN, and a calculation can end in one that is up to 0.1 eV per atom above the lowest, with another gap and another ranking of the magnetic orders. In our tests against measurement, r²SCAN bound trivalent americium too weakly, by about 0.8 eV for each Am atom, and tetravalent by 0.4. So it can make americium divalent where it really isn't.", "r²SCAN puts the filled 5f levels of americium too high and the empty ones too low, so the real gap may be much wider than r²SCAN's, as it was by 1.5 to 2 eV in our tests of three dioxides.", "r²SCAN can choose the wrong magnetic order, or give one to a crystal that really has none."], "caution": "Some of these results are doubtful; see the notes after them.", "values": {"has_imaginary_modes": null, "most_imaginary_frequency_cm-1": null, "most_imaginary_at": null, "highest_frequency_cm-1": null, "optical_frequencies_at_gamma_cm-1": null, "frequencies_at_zone_boundary_cm-1": null, "dispersion_cm-1": null, "density_of_states": null, "mean_frequency_cm-1": null, "zero_point_energy_meV_per_atom": null, "vibrational_entropy_J_per_K_mol_atoms": null, "isochoric_heat_capacity_J_per_K_mol_atoms": null}, "structure": {"cell": {"a": 5.148, "c": 10.5}, "sites": [["Rb", "2a", 0, 0, 0], ["Am", "2c", "1/3", "2/3", 0.25], ["C", "2d", "1/3", "2/3", 0.75], ["O", "4f", "1/3", "2/3", 0.0787], ["O", "6h", 0.8108, 0.6216, 0.25]], "relaxed_in": "r²SCAN", "starting_structure": "a measured one from the Crystallography Open Database"}, "ground_state": {"method": "r²SCAN", "program": "dft", "energy_above_hull_meV_per_atom": 10, "magnetic_order": "antiferromagnetic", "kind_of_order_is_decided_in_this_method": false}, "notes_on_the_results": {"notes": ["Harmonic force constants are symmetric, but those from this crystal's frozen waves depart from that by up to 5 eV/Å², where under 0.01 is usual. So the waves' forces are unsound, perhaps because the electrons didn't keep one state as the atoms moved, and they don't show whether the crystal would distort. None of the spectrum's numbers counts as a value.", "With so small a gap the electrons are smeared by 0.15 eV, as a metal's are, which can put some of them across it.", "The band gap in r²SCAN is too small for Born charges, so the LO–TO splitting is left out near Γ, and the top of each band of modes may be too low. So may the highest frequency, and any gap between the bands may be too wide or not be real.", "There are imaginary modes at 4 of the 6 wavevectors that were calculated. The lowest calculated mode is 949i cm⁻¹ at M. It has 94% of its kinetic energy on O, and moves the atoms mostly perpendicular to c. O moves furthest.", "The sums over the modes don't count as values, since they need every mode to be real. With every imaginary mode, which is 7.8% of all, taken as a real one of the same size, the sums over the zone give a mean frequency of 450 cm⁻¹, a zero-point energy of 83.7 meV per atom, and at 298 K an entropy of 23.4 and a heat capacity of 17.3 J/(K·mol of atoms). The lowest gap in the spectrum runs from 347 to 595 cm⁻¹.", "In a magnet with a gap, an imaginary mode of over half the spectrum's highest frequency may mean that the electrons' calculated state is itself unstable, or nearly so, to another order of charges or orbitals. Its size may then be far off, and it needn't show that the real crystal distorts.", "The forces are those of its calculated antiferromagnetic order at 0 K.", "The remaining notes are on the crystal's structure and ground state.", "The ground state's moments on americium are the spins alone, without the orbital moments that spin–orbit coupling brings. The real moments on americium, and their order, may be quite different, or they may vanish.", "The magnetic order is undecided, since the lowest states are too close to rank with confidence.", "The pattern of the opposed spins is in doubt, since the order that was lowest in rougher runs seems to lack a change of structure by which the ground state gained. The gap depends on the order: in r²SCAN and on the same k-points, another state, with a net moment of 4.0 μB per formula unit, has a gap that is 0.11 eV narrower.", "A distortion to a lower symmetry strains the crystal by up to 0.8% and shifts atoms by up to 0.03 Å, which is averaged out in the structure that is given."], "on_the_method": {"known_error": "This calculation's forces are unsound, so the errors that the method had in our tests don't apply to it."}}, "run_times": {"this_property": ["r²SCAN single point, 21 runs (spin-polarised): from 63 s (16 atoms, 192 k-points) to 12 min (32 atoms, 96 k-points) on 16 vCPUs (AMD EPYC), summing to 2.5 h.", "r²SCAN single point, 51 runs (32 atoms, 96 k-points, spin-polarised): 8.4 to 14 min each on 32 vCPUs (AMD EPYC), summing to 8.9 h.", "r²SCAN single point, with its SCF unconverged, 38 runs (32 atoms, 96 k-points, spin-polarised): 12 to 31 min each on 16 vCPUs (AMD EPYC), summing to 9.5 h.", "phonopy, phonon spectrum and thermal properties from given force constants (16 atoms): 2 s on 4 vCPUs (AMD EPYC).", "phonopy, phonon density of states from given force constants (16 atoms): 2 s on 4 vCPUs (AMD EPYC).", "phonopy, phonon dispersion from given force constants (16 atoms): 1 s on 4 vCPUs (AMD EPYC).", "Together these used 475 vCPU-hours."]}}